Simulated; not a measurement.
{"formula": "SrN", "space_group": "C2/m", "property": "lattice thermal conductivity", "of": {"temperature_K": 300}, "method": {"name": "the phonons' Boltzmann equation with three-phonon, four-phonon and isotope scattering but none by spins, and wave-like tunnelling between branches, on forces from r²SCAN", "program": "The DFT code, and phono3py 4.13, with our own scripts for the force constants, the four-phonon rates and the isotopes' scattering", "known_error": "In our test of r²SCAN near 300 K on 44 crystals that are bonded in three dimensions, it lay typically 13% above single crystals' measured values and 50% above polycrystals', and one in ten was off by a factor of 2. None of those was a metal or a magnet, or held hydrogen. Our first tests had four-phonon rates from the quartic constants alone. With this record's method, on r²SCAN's or r²SCAN+rVV10's forces from the DFT code, 68 crystals' conductivities near 300 K lay a median of 12% above their measured values, and missed them by a factor of 1.3 on average. Most of those have no molecular ion."}, "notes": ["The conductivity is a mean over directions, for the perfect lattice as it is at 0 K, whether or not that survives to this temperature.", "The strongest bonds set the cubic forces' share, which says little of a loosely held atom.", "The carriers' medians are weighted by the heat that each mode carries, and that of the free path needn't be the product of the other two. These medians follow whichever modes still carry the heat, so more scattering can raise them.", "The carriers' speed along a direction is only its part that way, and the figures that name no direction are of the mean.", "Branches are counted from the lowest at each wavevector.", "The phonons' mesh has 1,350 wavevectors, and a listed mode's share of the heat is that of all its equivalent wavevectors together. The modes nearest Γ also stand for the longer waves that the mesh misses, so their shares, and those of the lowest frequencies, depend on the mesh.", "Tunnelling between branches is in the conductivity, and is left out of the shares of the heat and of the medians.", "The grains' walls are taken to scatter every phonon. The values by axis within one grain have the bulk crystal's tunnelling.", "An element's sites are numbered in the order in which the structure lists them.", "The heat capacity and the diffusivity too are the vibrations' alone.", "Wavevectors q are in the reciprocal axes of the conventional cell.", "The remaining notes are on the crystal's structure and ground state.", "r²SCAN can choose the wrong magnetic order, or give one to a crystal that really has none."], "caution": "Some of these results are doubtful; see the notes after them.", "values": {"conductivity_W_per_m_K": 4.3, "conductivity_by_axis_W_per_m_K": {"a": 2.7, "b": 6.2, "c": 4.0}, "principal_conductivities_W_per_m_K": [2.5, 4.2, 6.2], "isotopically_pure_conductivity_W_per_m_K": 4.3, "conductivity_in_100_nm_grains_W_per_m_K": 3.2, "conductivity_by_axis_within_one_100_nm_grain_W_per_m_K": {"a": 1.7, "b": 4.9, "c": 2.9}, "frequency_below_which_heat_is_carried_in_100_nm_grains_cm-1": {"50%": 71, "90%": 156}, "percent_of_heat_by_the_lowest_three_branches_in_100_nm_grains": 69, "lattice_thermal_diffusivity_mm2_per_s": 2.6, "isochoric_heat_capacity_MJ_per_m3_K": 1.69, "heat_carriers": {"median_free_path_nm": 24, "median_speed_km_per_s": 2.4, "median_lifetime_ps": 9.8, "percent_of_heat_capacity_that_carries_half_the_heat": 2.0}, "heat_carriers_along_the_best_direction": {"median_speed_km_per_s": 1.9, "median_lifetime_ps": 6.3, "percent_of_heat_capacity_that_carries_half_the_heat": 2.6}, "heat_carriers_along_the_worst_direction": {"median_speed_km_per_s": 1.7, "median_lifetime_ps": 17, "percent_of_heat_capacity_that_carries_half_the_heat": 0.49}, "frequency_below_which_heat_is_carried_cm-1": {"50%": 58, "90%": 140}, "percent_of_heat_by_frequency_cm-1": {"0 to 20": 6, "20 to 40": 26, "40 to 60": 22, "60 to 80": 13, "80 to 100": 13, "100 to 120": 6, "120 to 140": 5, "140 to 160": 3, "160 to 180": 2, "180 to 200": 0, "over 200": 5}, "percent_of_heat_by_branch": {"1": 24, "2": 28, "3": 25, "4": 4, "5": 2, "6": 2, "7 to 24": 15}, "modes_that_carry_the_most_heat": [{"branch": 3, "at": "q = (1/5, 0, 0)", "equivalent_wavevectors": 2, "frequency_cm-1": 23, "speed_km_per_s": 4.7, "lifetime_ps": 68, "percent_of_heat": 2.1}, {"branch": 3, "at": "q = (0, 1/15, 0)", "equivalent_wavevectors": 2, "frequency_cm-1": 28, "speed_km_per_s": 4.7, "lifetime_ps": 42, "percent_of_heat": 1.6}, {"branch": 3, "at": "q = (0, 1/15, 1/9)", "equivalent_wavevectors": 4, "frequency_cm-1": 38, "speed_km_per_s": 4.5, "lifetime_ps": 27, "percent_of_heat": 1.6}, {"branch": 2, "at": "q = (1/5, 1/15, 0)", "equivalent_wavevectors": 4, "frequency_cm-1": 23, "speed_km_per_s": 3.2, "lifetime_ps": 51, "percent_of_heat": 1.5}, {"branch": 3, "at": "q = (0, 0, 1/9)", "equivalent_wavevectors": 2, "frequency_cm-1": 29, "speed_km_per_s": 5.3, "lifetime_ps": 27, "percent_of_heat": 1.2}, {"branch": 2, "at": "q = (0, 0, 1/9)", "equivalent_wavevectors": 2, "frequency_cm-1": 15, "speed_km_per_s": 2.7, "lifetime_ps": 100, "percent_of_heat": 1.2}, {"branch": 1, "at": "q = (0, 0, 1/9)", "equivalent_wavevectors": 2, "frequency_cm-1": 14, "speed_km_per_s": 2.4, "lifetime_ps": 120, "percent_of_heat": 1.1}, {"branch": 3, "at": "q = (1/5, 1/15, 0)", "equivalent_wavevectors": 4, "frequency_cm-1": 33, "speed_km_per_s": 4.2, "lifetime_ps": 21, "percent_of_heat": 1.1}], "heat_capacity_weighted_anharmonic_linewidth_percent_of_frequency": 2.9, "cubic_forces_at_classical_thermal_displacements_percent_of_harmonic": 21, "four_phonon_percent_of_heat_carrying_phonons_scattering": 10, "tunnelling_percent_of_conductivity": 4}, "structure": {"cell": {"a": 13.492, "b": 3.79, "c": 6.705, "beta": 94.38}, "sites": [["Sr", "4i", 0.144, 0, 0.4115], ["Sr", "4i", 0.346, 0, 0.1121], ["N", "4i", 0.2545, 0, 0.7516], ["N", "4i", 0.4781, 0, 0.4156]], "relaxed_in": "r²SCAN", "starting_structure": "a measured one from the Crystallography Open Database"}, "ground_state": {"method": "r²SCAN", "program": "dft", "energy_above_hull_meV_per_atom": 0, "magnetic_order": "antiferromagnetic"}, "notes_on_the_results": {"notes": ["The force constants were fitted to the forces in 86 randomly displaced supercells, without the long-range forces of Born charges, which couldn't be calculated.", "The isotopes' scattering is by Tamura's formula, with each atom's density of modes from our own sum over 41,666 wavevectors, in place of phono3py's widths.", "The four-phonon rates are our own sum of the golden rule. Beside the quartic constants, their amplitude has the cubic ones in second order, which cancel much of the quartic term where stiff bonds swing.", "Resonances, which the three-phonon rates already count, are subtracted from the four-phonon ones, and a rate that then falls below zero is set to zero.", "The direction of the lowest principal value lies 17° from a.", "The forces are those of the antiferromagnetic state that was calculated, at 0 K. Its spins then have less symmetry than the crystal, so the fit averages the force constants over their domains, and misses the harmonic forces by 1.5%. Heat that the spins carry is left out, and so is their scattering of phonons. That scattering would lower the lattice's part, above all where the spins are disordered. In our test at 300 K, MnF₂, MnO and MnTe, and NiO and Fe₂O₃ with a U, came out at 0.7 to 1.4 times their measured conductivities, but Cr₂O₃ at 3.4 times.", "The conductivity would be 12% higher without four-phonon scattering, and 1% lower in the relaxation-time approximation.", "Our own correction for the longest sound waves, which phono3py's mesh samples poorly, gives 8% of the conductivity.", "Tunnelling isn't calculated again for the mean values without four-phonon scattering, with one isotope of each element and in grains, but is held at 0.16 W/(m K).", "By the fitted force constants, the lowest optical mode at Γ is 100 cm⁻¹, moving the atoms mostly along b, with 95% of its kinetic energy on Sr (52% on Sr2 and 44% on Sr1); and the lowest mode of the waves that double the cell, at q = (0, 0, 1/2), is 39 cm⁻¹, moving the atoms mostly along a, with 84% of its kinetic energy on Sr (60% on Sr1 and 24% on Sr2) and 16% on N. Under 40 cm⁻¹ the fit can be off by tens of cm⁻¹, and can hide a weak instability.", "A separate calculation of its harmonic spectrum, by frozen waves, found no imaginary mode at its own wavevectors.", "The remaining notes are on the crystal's structure and ground state.", "Where a spin is spread over several atoms, as here, the gap in r²SCAN was typically about half of HSE06's in our tests."]}, "run_times": {"this_property": ["Drawing of randomly displaced supercells: 2 s on 4 vCPUs (AMD EPYC).", "r²SCAN single point, 90 runs (spin-polarised): from 17 s (48 atoms, 6 k-points) to 2.1 min (80 atoms, 2×2×2 k-mesh) on 16 vCPUs (AMD EPYC), summing to 70 min.", "PBEsol single point (16 atoms, 36 k-points, spin-polarised): 15 s on 4 vCPUs (AMD EPYC).", "PBEsol single point (16 atoms, 140 k-points, spin-polarised): 19 s on 16 vCPUs (AMD EPYC).", "PBEsol relaxation (16 atoms, 60 k-points, spin-polarised, 6 steps): 8 s on 16 vCPUs (AMD EPYC).", "PBEsol single point with band energies, 3 runs (16 atoms, 140 k-points, spin-polarised): from 14 s (bands at 15 k-points) to 33 s (bands at 240 k-points) on 16 vCPUs (AMD EPYC), summing to 67 s.", "phono3py and our own script, phonon Boltzmann transport with three-phonon scattering and randomly sampled four-phonon processes, after a fit of force constants to given forces (8 atoms, 1,350 three-phonon q-points): 20 min on 16 vCPUs (AMD EPYC).", "Together these used 24 vCPU-hours."]}}